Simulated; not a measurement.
{"title": "Surface group's replacement, on α-cristobalite SiO₂(101) with 4.9 single silanols per nm²: EtSH replaces a surface OH with SEt, releasing H₂O", "sort": "surface group's replacement", "process": "Steps of this sort occur in a surface's treatment before or during atomic layer deposition. These molecules and this surface are one of many combinations that were calculated for comparison, and need not be a working process.", "equation": "OH* + EtSH → SEt* + H₂O", "notation": "A star marks what is bound to the surface.", "surface": "α-cristobalite SiO₂(101) with 4.9 single silanols per nm²", "molecules": ["EtSH, ethanethiol", "H₂O, water"], "series": [{"series": "on several surfaces: EtSH replaces a surface OH with SEt, releasing H₂O", "what_changes": "the surface", "here": "α-cristobalite SiO₂(101) with 4.9 single silanols per nm²"}, {"series": "on α-cristobalite SiO₂(101) with 4.9 single silanols per nm²: HY replaces a surface OH with Y, releasing H₂O", "what_changes": "the molecule HY", "here": "EtSH"}], "method": {"slab": "The slab was cut from the bulk crystal, with two sheets of tetrahedra. Its lowest layers are held at the bulk's places, and their cut bonds are capped with H. Its top was annealed with the learned potential PET-MAD-S 1.6, and r²SCAN+rVV10 then chose among several forms. The cell has r²SCAN+rVV10's own lattice constants. For this record DFT relaxed all but the 40 held atoms of the slab's 112 (Si₃₂H₁₆O₆₄), in a periodic cell of 12.86 by 12.86 Å at 99° (1.63 nm²) that is 25 Å high.", "dft": "Plane-wave PAW DFT in our DFT code, with a cutoff of 540 eV (around which the plane waves fade out), the Γ point alone, Gaussian smearing of 0.01 eV and a dipole correction. Each gas is one molecule in a box, at the same cutoff. Structures were converged on r²SCAN+rVV10's own forces, to 0.03 eV/Å unless a doubt says otherwise, by our optimiser, in which a learned potential only chooses the next point. Each energy is then a single point with a search for lower electronic states, magnetic ones included. The values in HSE06-D3(BJ), rev-vdW-DF2, RPBE and ωB97M-V are such single points on r²SCAN+rVV10's structures, and not those methods' own minima or saddles. RPBE has no dispersion term, so can put a state that dispersion binds, as it does a large adsorbed molecule, far too high.", "search": "Paths were searched with the potential PET-MAD (PET-MAD-S 1.6, learned from r²SCAN without spin), with D3(BJ) added. From 4 choices of reacting atoms it relaxed 224 poses with the bonds half made, tried to climb from 33 of them to saddles, and drove the bonds from 20 other starts, and found 25 paths, repeats included. The choices were of these sorts: in place of an OH bonded to one Si, with the molecule's hydrogen going straight to the OH; in place of an OH bonded to one Si, with the molecule's proton passed on by an OH bonded to one Si. A second learned potential made 175 further searches for saddles and relaxed 200 poses of the adsorbed gas. 8 of the lowest paths were then tried in DFT. The record gives one that runs downhill from the gas if there is one, and otherwise the lowest, preferring those without side reactions. Each saddle has a negative curvature in DFT, and was followed down on both sides. A lower path, or another reaction altogether, may exist. Any barrier between the gas and the path's start wasn't searched for in DFT.", "clusters": "A value “on a cluster” is the slab's in ωB97M-V, plus the named method's less ωB97M-V's on C2H10O4SSi, which is cut from each structure around the reacting atoms, with H on its 3 cut bonds. A gas is its own cluster. Those runs are our DFT code's, all-electron and scalar-relativistic, with the functionals in x2c-TZVPPall with added diffuse functions, and with no counterpoise correction. CCSD(T) is on restricted Hartree–Fock orbitals, with a frozen core and frozen natural orbitals, in x2c-TZVPPall, and MP2 adds the step to x2c-QZVPPall with diffuse functions, without extrapolating. Whatever the cluster leaves out, such as most of a molecule's binding by dispersion, stays the hybrid's. As a test of the cut, the change from r²SCAN+rVV10 to ωB97M-V in the barrier differs by 0.05 eV between cluster and slab, or 3% of that value.", "zero_point_terms": "They are harmonic, from the vibrations of 15 atoms at and around the reacting bonds, with all the others held. Each is for r²SCAN+rVV10's own states, and needn't suit a method whose value is between others.", "warnings": "The optimiser's points go through the program's interface for dynamics, which can warn of a trajectory's energy whenever the search jumps to an unrelated structure. A real change of electronic state at a given structure shows against its single point, and is then listed as a doubt."}, "known_errors": ["This sort of step hasn't been checked against measurements. Where 17 of our saddles' energies from the gas were set against experiments, mostly for small molecules on silicon and metals, r²SCAN+rVV10 was off by 0.38 eV on average (70% of their mean size), and too low in 16. On the same structures the error was 0.30 eV (55%) in rev-vdW-DF2, 0.28 eV (51%) in RPBE.", "In 97 random steps of this kind, searched with one potential, a second search with twice the tries found a path more than 0.1 eV lower, or one with no barrier, in 16, where barriers averaged 0.9 eV. Three slower ones hadn't ended, and neither search can find a mechanism that wasn't among its routes.", "On our structures, mostly of non-metals, VASP's single points repeated 133 of r²SCAN+rVV10's barriers to 0.008 eV on average (1% of their mean size), and 159 reaction energies to 0.012 eV (1%). A finer k-mesh moved such values by under 0.01 eV on average (under 1%), and by 0.17 eV at most.", "Energies are electronic ones, extrapolated to no smearing, with no zero-point, thermal or entropy terms and no spin–orbit coupling. They hold for this slab and coverage, and the slab's size wasn't varied for this case."], "reacting_bonds": {"site_and_mechanism": "in place of an OH bonded to one Si, with the molecule's hydrogen going straight to the OH", "bonds_to_form": ["H121–O105", "Si81–S115"], "bonds_to_break": ["S115–H121", "Si81–O105"]}, "outcome": "Two saddles were found on the path.", "values": [{"quantity": "barrier", "definition": "The energy of saddle 1 less that of the path's start. It's the path's largest rise from a minimum to a later saddle.", "eV": {"r²SCAN+rVV10": 1.61, "CCSD(T) on a cluster": 1.84, "HSE06-D3(BJ)": 1.62, "rev-vdW-DF2": 1.54, "RPBE": 1.66, "ωB97M-V": 1.74}, "agreement": "The slab's 4 methods with dispersion span 0.20 eV, or 12% of r²SCAN+rVV10's value.", "zero_point_term_to_add_eV": {"r²SCAN+rVV10": -0.06}}, {"quantity": "saddle's energy from the gas", "definition": "The energy of saddle 1 less that of the reactants apart. It's negative where the saddle lies below the gas's level.", "eV": {"r²SCAN+rVV10": 0.97, "CCSD(T) on a cluster": 1.24, "HSE06-D3(BJ)": 0.93, "rev-vdW-DF2": 0.94, "RPBE": 1.62, "ωB97M-V": 1.13}, "agreement": "The slab's 4 methods with dispersion agree on the sign, and span 0.20 eV, or 21% of r²SCAN+rVV10's value. RPBE, without dispersion, has the same sign as r²SCAN+rVV10.", "zero_point_term_to_add_eV": {"r²SCAN+rVV10": -0.01}}, {"quantity": "reverse barrier", "definition": "The energy of saddle 1 less that of the path's end. It's the largest such rise on the way back from the path's end.", "eV": {"r²SCAN+rVV10": 1.11, "CCSD(T) on a cluster": 1.32, "HSE06-D3(BJ)": 1.2, "rev-vdW-DF2": 1.07, "RPBE": 1.2, "ωB97M-V": 1.24}, "agreement": "The slab's 4 methods with dispersion span 0.17 eV, or 15% of r²SCAN+rVV10's value.", "zero_point_term_to_add_eV": {"r²SCAN+rVV10": -0.12}}, {"quantity": "adsorption energy", "definition": "The energy of the path's start less that of the reactants apart. It's negative where the gas binds, before it reacts. Only places near the reacting sites were searched.", "eV": {"r²SCAN+rVV10": -0.64, "CCSD(T) on a cluster": -0.6, "HSE06-D3(BJ)": -0.69, "rev-vdW-DF2": -0.6, "RPBE": -0.05, "ωB97M-V": -0.6}, "agreement": "The slab's 4 methods with dispersion agree on the sign, and span 0.09 eV, or 14% of r²SCAN+rVV10's value. RPBE, without dispersion, has the same sign as r²SCAN+rVV10.", "zero_point_term_to_add_eV": {"r²SCAN+rVV10": 0.05}}, {"quantity": "reaction energy", "definition": "The energy of the products apart less that of the reactants apart. It's negative where the step releases energy. The surface after was relaxed from this path's end, and may not be in its lowest form.", "eV": {"r²SCAN+rVV10": 0.42, "CCSD(T) on a cluster": 0.44, "HSE06-D3(BJ)": 0.25, "rev-vdW-DF2": 0.37, "RPBE": 0.61, "ωB97M-V": 0.42}, "agreement": "The slab's 4 methods with dispersion agree on the sign, and span 0.17 eV, or 40% of r²SCAN+rVV10's value. RPBE, without dispersion, has the same sign as r²SCAN+rVV10.", "zero_point_term_to_add_eV": {"r²SCAN+rVV10": 0.01}}, {"quantity": "reaction energy to the lowest product found", "definition": "The same equation's energy, to the lowest product of a separate search over sites and conformers, which a learned potential proposed and DFT relaxed. No path to that product was calculated. This case's series take this value. Its route or site, before it relaxed: in place of an OH bonded to one Si, with the molecule's hydrogen going straight to the OH. In it Si74 is bonded to O69, O50, O67 and S115; S115 is bonded to C114 and Si74.", "eV": {"r²SCAN+rVV10": 0.35, "HSE06-D3(BJ)": 0.18, "rev-vdW-DF2": 0.31, "RPBE": 0.57, "ωB97M-V": 0.34}, "agreement": "The slab's 4 methods with dispersion agree on the sign, and span 0.17 eV, or 49% of r²SCAN+rVV10's value. RPBE, without dispersion, has the same sign as r²SCAN+rVV10."}, {"quantity": "reaction energy before anything leaves", "definition": "The energy of the path's end less that of the reactants apart.", "eV": {"r²SCAN+rVV10": -0.14, "CCSD(T) on a cluster": -0.07, "HSE06-D3(BJ)": -0.27, "rev-vdW-DF2": -0.13, "RPBE": 0.42, "ωB97M-V": -0.11}, "agreement": "The slab's 4 methods with dispersion agree on the sign, and span 0.16 eV, or 114% of r²SCAN+rVV10's value. RPBE, without dispersion, has the opposite sign to r²SCAN+rVV10.", "zero_point_term_to_add_eV": {"r²SCAN+rVV10": 0.11}}, {"quantity": "desorption energy of what leaves", "definition": "The energy of the products apart less that of the path's end. It includes the surface's relaxation afterwards, and no barrier to it was searched for.", "eV": {"r²SCAN+rVV10": 0.56, "CCSD(T) on a cluster": 0.52, "HSE06-D3(BJ)": 0.52, "rev-vdW-DF2": 0.5, "RPBE": 0.19, "ωB97M-V": 0.53}, "agreement": "The slab's 4 methods with dispersion agree on the sign, and span 0.06 eV, or 11% of r²SCAN+rVV10's value. RPBE, without dispersion, has the same sign as r²SCAN+rVV10.", "zero_point_term_to_add_eV": {"r²SCAN+rVV10": -0.1}}], "rate_constants": {"about": "log₁₀ of rates in s⁻¹ over one saddle at one site, by harmonic transition-state theory. Each takes its method's energies, and r²SCAN+rVV10's quantum vibrations of the atoms that the zero-point terms cover, with those under 50 cm⁻¹ raised to that. The spread is that of the methods with dispersion. It isn't the whole error, since tunnelling, other paths, anharmonic motion and the other atoms' entropy are left out. None is given where a barrier is too low for the theory, or from a molecule that the method binds by under 3kT. They haven't been checked against measurements, and aren't rates of growth or etching.", "tables": [{"of": "From the gas over saddle 1. It's for a free site and an ideal gas at 1 Torr, and holds while adsorbed molecules mostly desorb again. None is given where they would mostly fill the site.", "rates": [{"celsius": 100, "log10_per_second": {"r²SCAN+rVV10": -12.9, "CCSD(T) on a cluster": -16.6, "HSE06-D3(BJ)": -12.3, "rev-vdW-DF2": -12.5, "RPBE": -21.6, "ωB97M-V": -15.0}, "spread_in_decades": 4.3}, {"celsius": 200, "log10_per_second": {"r²SCAN+rVV10": -10.1, "CCSD(T) on a cluster": -13.0, "HSE06-D3(BJ)": -9.6, "rev-vdW-DF2": -9.8, "RPBE": -17.0, "ωB97M-V": -11.8}, "spread_in_decades": 3.4}, {"celsius": 300, "log10_per_second": {"r²SCAN+rVV10": -8.2, "CCSD(T) on a cluster": -10.6, "HSE06-D3(BJ)": -7.9, "rev-vdW-DF2": -8.0, "RPBE": -13.9, "ωB97M-V": -9.6}, "spread_in_decades": 2.7}, {"celsius": 400, "log10_per_second": {"r²SCAN+rVV10": -6.9, "CCSD(T) on a cluster": -8.9, "HSE06-D3(BJ)": -6.6, "rev-vdW-DF2": -6.7, "RPBE": -11.7, "ωB97M-V": -8.1}, "spread_in_decades": 2.3}]}, {"of": "From the path's start over saddle 1. The molecule can desorb instead, so this doesn't rank gases by how readily they react.", "rates": [{"celsius": 100, "log10_per_second": {"r²SCAN+rVV10": -8.8, "CCSD(T) on a cluster": -11.9, "HSE06-D3(BJ)": -8.9, "rev-vdW-DF2": -7.9, "RPBE": null, "ωB97M-V": -10.5}, "spread_in_decades": 4.0}, {"celsius": 200, "log10_per_second": {"r²SCAN+rVV10": -4.4, "CCSD(T) on a cluster": -6.8, "HSE06-D3(BJ)": -4.5, "rev-vdW-DF2": -3.7, "RPBE": null, "ωB97M-V": -5.7}, "spread_in_decades": 3.1}, {"celsius": 300, "log10_per_second": {"r²SCAN+rVV10": -1.5, "CCSD(T) on a cluster": -3.6, "HSE06-D3(BJ)": -1.6, "rev-vdW-DF2": -0.9, "RPBE": null, "ωB97M-V": -2.6}, "spread_in_decades": 2.7}, {"celsius": 400, "log10_per_second": {"r²SCAN+rVV10": 0.5, "CCSD(T) on a cluster": -1.2, "HSE06-D3(BJ)": 0.4, "rev-vdW-DF2": 1.0, "RPBE": null, "ωB97M-V": -0.4}, "spread_in_decades": 2.2}]}, {"of": "Backwards from the path's end over saddle 1. The molecule can desorb instead, so this doesn't rank gases by how readily they react.", "rates": [{"celsius": 100, "log10_per_second": {"r²SCAN+rVV10": -1.1, "CCSD(T) on a cluster": -3.9, "HSE06-D3(BJ)": -2.3, "rev-vdW-DF2": -0.6, "RPBE": null, "ωB97M-V": -2.8}, "spread_in_decades": 3.3}, {"celsius": 200, "log10_per_second": {"r²SCAN+rVV10": 1.7, "CCSD(T) on a cluster": -0.5, "HSE06-D3(BJ)": 0.7, "rev-vdW-DF2": 2.1, "RPBE": null, "ωB97M-V": 0.3}, "spread_in_decades": 2.6}, {"celsius": 300, "log10_per_second": {"r²SCAN+rVV10": 3.5, "CCSD(T) on a cluster": 1.7, "HSE06-D3(BJ)": 2.7, "rev-vdW-DF2": 3.8, "RPBE": null, "ωB97M-V": 2.4}, "spread_in_decades": 2.1}, {"celsius": 400, "log10_per_second": {"r²SCAN+rVV10": 4.8, "CCSD(T) on a cluster": 3.2, "HSE06-D3(BJ)": 4.1, "rev-vdW-DF2": 5.0, "RPBE": null, "ωB97M-V": 3.8}, "spread_in_decades": 1.8}]}]}, "states": {"about": "All of these are r²SCAN+rVV10's, unless a key names another method. An atom's number is its place in the cell, and a bonded neighbour is any atom within about 1.3 times the sum of the covalent radii, which at a saddle can be a mere contact. Energies count from the surface before the step, with any arriving gas far away. An imaginary wavenumber is from DFT's curvature along a direction that the optimiser's model gave, so its size is a lower limit. Stiff vibrations are the harmonic ones above 1300 cm⁻¹, of the atoms around the reacting bonds alone. A slab's gap and edges are those of the whole thin slab at its k-points, surface states and underside included, so they aren't the material's own. Where a molecule has no bound empty level, its LUMO is a state of its box. The dipole is the whole cell's, and is positive where its positive end is on top.", "in_order": [{"state": "the surface before the step", "is": "a minimum", "lengths_Å": {"Si81–O105": 1.63}, "stiff_vibrations_per_cm": [3805], "bonded_neighbours_Å": {"Si81": "O85 1.62, O78 1.62, O57 1.62, O105 1.63", "O105": "H109 0.96, Si81 1.63"}, "bader_charges_e": {"Si81": 3.35, "O105": -1.45}, "gap_eV": {"r²SCAN+rVV10": 6.72, "HSE06-D3(BJ)": 7.77}, "band_edges_from_the_vacuum_eV": {"r²SCAN+rVV10": {"highest_filled": -8.31, "lowest_empty": -1.59}, "HSE06-D3(BJ)": {"highest_filled": -9.17, "lowest_empty": -1.4}}, "dipole_e_Å": -0.08}, {"state": "the arriving gas", "is": "a molecule of C₂H₆S", "lengths_Å": {"S115–H121": 1.34}, "bonded_neighbours_Å": {"S115": "H121 1.34, C114 1.82", "H121": "S115 1.34"}, "bader_charges_e": {"S115": 0.0, "H121": -0.06}, "homo_lumo_gap_eV": {"r²SCAN+rVV10": 5.41, "HSE06-D3(BJ)": 5.79}}, {"state": "the path's start", "is": "a minimum", "energy_eV": -0.64, "lengths_Å": {"H121–O105": 2.35, "Si81–S115": 4.24, "S115–H121": 1.35, "Si81–O105": 1.62}, "bonded_neighbours_Å": {"Si81": "O85 1.62, O105 1.62, O57 1.62, O78 1.62", "O105": "H109 0.96, Si81 1.62", "S115": "H121 1.35, C114 1.83", "H121": "S115 1.35"}, "bader_charges_e": {"Si81": 3.35, "O105": -1.45, "S115": -0.06, "H121": 0.02, "sum over the atoms from the gas": 0.07}, "gap_eV": {"r²SCAN+rVV10": 4.92, "HSE06-D3(BJ)": 5.7}, "dipole_e_Å": -0.09}, {"state": "saddle 1", "is": "a saddle", "energy_eV": 0.97, "lengths_Å": {"H121–O105": 1.11, "Si81–S115": 2.56, "S115–H121": 1.77, "Si81–O105": 1.74}, "angles_deg": {"S115–H121–O105": 130, "Si81–O105–H121": 99, "H121–S115–Si81": 58, "O105–Si81–S115": 73}, "imaginary_wavenumber_per_cm": 543, "bonded_neighbours_Å": {"Si81": "O78 1.62, O85 1.63, O57 1.67, O105 1.74, S115 2.56", "O105": "H109 0.99, H121 1.11, Si81 1.74", "S115": "C114 1.83, Si81 2.56", "H121": "O105 1.11"}, "bader_charges_e": {"Si81": 3.3, "O105": -1.41, "S115": -0.61, "H121": 0.56}, "gap_eV": {"r²SCAN+rVV10": 4.47, "HSE06-D3(BJ)": 5.17}, "dipole_e_Å": 0.08}, {"state": "intermediate 1", "is": "a minimum", "energy_eV": 0.88, "lengths_Å": {"H121–O105": 0.98, "Si81–S115": 2.34, "S115–H121": 2.22, "Si81–O105": 1.83}}, {"state": "saddle 2", "is": "a saddle", "energy_eV": 0.95, "lengths_Å": {"H121–O105": 0.98, "Si81–S115": 2.29, "S115–H121": 2.19, "Si81–O105": 1.94}, "angles_deg": {"S115–H121–O105": 111, "Si81–O105–H121": 104, "H121–S115–Si81": 64, "O105–Si81–S115": 79}, "imaginary_wavenumber_per_cm": 43, "bonded_neighbours_Å": {"Si81": "O78 1.63, O85 1.64, O57 1.69, O105 1.94, S115 2.29", "O105": "H121 0.98, H109 1.00, Si81 1.94", "S115": "C114 1.83, Si81 2.29", "H121": "O105 0.98"}, "bader_charges_e": {"Si81": 3.25, "O105": -1.35, "S115": -0.73, "H121": 0.62}, "gap_eV": {"r²SCAN+rVV10": 4.47, "HSE06-D3(BJ)": 5.18}, "dipole_e_Å": 0.23}, {"state": "the path's end", "is": "a minimum", "energy_eV": -0.14, "lengths_Å": {"H121–O105": 0.96, "Si81–S115": 2.12, "S115–H121": 2.58, "Si81–O105": 4.61}, "bonded_neighbours_Å": {"Si81": "O85 1.61, O78 1.62, O57 1.63, S115 2.12", "O105": "H121 0.96, H109 0.97", "S115": "C114 1.85, Si81 2.12", "H121": "O105 0.96"}, "bader_charges_e": {"Si81": 3.24, "O105": -1.18, "S115": -0.83, "H121": 0.58}, "gap_eV": {"r²SCAN+rVV10": 5.17, "HSE06-D3(BJ)": 5.91}, "dipole_e_Å": 0.09}, {"state": "the surface after the step", "is": "a minimum", "lengths_Å": {"Si81–S115": 2.13}, "bonded_neighbours_Å": {"Si81": "O85 1.61, O57 1.62, O78 1.62, S115 2.13", "S115": "C114 1.85, Si81 2.13"}, "bader_charges_e": {"Si81": 3.24, "S115": -0.84}, "gap_eV": {"r²SCAN+rVV10": 5.47, "HSE06-D3(BJ)": 6.26}, "band_edges_from_the_vacuum_eV": {"r²SCAN+rVV10": {"highest_filled": -6.81, "lowest_empty": -1.34}, "HSE06-D3(BJ)": {"highest_filled": -7.39, "lowest_empty": -1.13}}, "dipole_e_Å": 0.12}, {"state": "the leaving gas", "is": "a molecule of H₂O", "lengths_Å": {"H121–O105": 0.96}, "stiff_vibrations_per_cm": [1641, 3811, 3912], "bonded_neighbours_Å": {"O105": "H109 0.96, H121 0.96", "H121": "O105 0.96"}, "bader_charges_e": {"O105": -1.14, "H121": 0.57}, "homo_lumo_gap_eV": {"r²SCAN+rVV10": 7.22, "HSE06-D3(BJ)": 7.97}}]}, "structures": {"about": "Positions in Å of the reacting groups and the atoms that hold them, with the vacuum along +z. The slab is periodic in its plane, so two bonded atoms may be printed a cell apart. The minima and saddles are r²SCAN+rVV10's.", "the path's start": "O57 5.24 11.11 11.62; O78 3.71 13.08 12.42; Si81 5.06 12.25 12.77; O85 6.30 13.28 12.82; O105 4.95 11.58 14.25; H109 4.58 10.70 14.31; C113 6.18 14.66 15.82; C114 4.82 15.10 15.32; S115 3.45 14.23 16.16; H116 6.97 15.19 15.28; H117 6.30 14.85 16.89; H118 6.33 13.59 15.65; H119 4.64 16.16 15.53; H120 4.71 14.96 14.25; H121 3.76 13.00 15.69", "saddle 1": "O57 5.26 11.17 11.68; O78 3.63 12.94 12.41; Si81 5.01 12.26 12.92; O85 6.34 13.20 12.84; O105 4.97 11.01 14.13; H109 4.93 10.03 14.01; C113 6.96 12.98 16.13; C114 5.91 14.04 15.83; S115 4.36 13.36 15.13; H116 7.85 13.45 16.57; H117 6.58 12.24 16.84; H118 7.27 12.46 15.22; H119 5.63 14.57 16.74; H120 6.29 14.77 15.12; H121 4.64 11.62 15.00", "saddle 2": "O57 5.28 11.18 11.75; O78 3.63 12.96 12.46; Si81 5.01 12.28 13.00; O85 6.38 13.16 12.80; O105 4.46 10.71 14.00; H109 4.73 9.75 13.86; C113 7.23 12.15 15.81; C114 6.40 13.41 15.73; S115 4.70 13.16 15.09; H116 8.22 12.37 16.23; H117 6.75 11.40 16.44; H118 7.39 11.72 14.82; H119 6.26 13.85 16.72; H120 6.88 14.16 15.10; H121 4.50 10.99 14.94", "the path's end": "O57 5.30 11.16 11.70; O78 3.73 13.06 12.45; Si81 5.12 12.32 12.82; O85 6.33 13.38 12.82; O105 2.63 9.45 15.43; H109 3.18 8.89 14.86; C113 7.84 11.77 15.28; C114 6.49 12.37 15.61; S115 5.07 11.53 14.79; H116 8.62 12.28 15.86; H117 7.88 10.71 15.52; H118 8.08 11.89 14.22; H119 6.26 12.26 16.67; H120 6.44 13.43 15.37; H121 3.28 10.01 15.87"}, "run_times": ["search for the step's paths with the learned potential PET-MAD and D3(BJ) (121 atoms): 5,614 s on 16 vCPUs (Intel Xeon).", "first guesses at the step's saddles with the learned potential PET-MAD and D3(BJ) (121 atoms): 446 s on 16 vCPUs (AMD EPYC).", "searches for saddles and their ends with a learned potential, and not DFT, 3 runs (121 atoms): 18 to 198 s each on one shared H100.", "turning groups about their bonds, with no energies: 2 s on 4 vCPUs (AMD EPYC).", "relaxations with a learned potential, and not DFT, 2 runs (118 to 121 atoms): 40 to 48 s each on one shared H100.", "checks of the proposed structures with the learned potential PET-MAD and D3(BJ), 2 runs (121 atoms): 38 to 475 s each on 8 vCPUs (AMD EPYC).", "r²SCAN+rVV10 relaxation in our DFT code, with the learned potential PET-MAD choosing the steps, 10 runs (112 to 121 atoms): 32 to 146 s each on 16 vCPUs (AMD EPYC).", "r²SCAN+rVV10 single point in our DFT code, with a search for lower electronic states, 15 runs (112 to 121 atoms): 43 to 142 s each on 16 vCPUs (AMD EPYC, Intel Xeon).", "r²SCAN+rVV10 relaxation of a molecule in our DFT code, with the learned potential PET-MAD choosing the steps, 2 runs (3 to 9 atoms): 17 to 51 s each on 8 vCPUs (AMD EPYC, Intel Xeon).", "r²SCAN+rVV10 single point of a molecule in our DFT code, with a search for lower electronic states, 2 runs (3 to 9 atoms): 19 to 37 s each on 8 vCPUs (AMD EPYC, Intel Xeon).", "r²SCAN+rVV10 search for saddles and their ends in our DFT code, with the learned potential PET-MAD choosing the steps (121 atoms): 1,645 s on 16 vCPUs (AMD EPYC).", "search for the lowest product with the learned potential PET-MAD and D3(BJ) (121 atoms): 537 s on 16 vCPUs (Intel Xeon).", "rev-vdW-DF2 single point in our DFT code, with a search for lower electronic states, 2 runs (112 to 118 atoms): 30 to 55 s each on 16 vCPUs (AMD EPYC).", "RPBE single point in our DFT code, with a search for lower electronic states, 2 runs (112 to 118 atoms): 18 to 42 s each on 16 vCPUs (AMD EPYC).", "HSE06-D3(BJ) single point in our DFT code, with a search for lower electronic states, 2 runs (112 to 118 atoms): 16 to 17 s each on one H200.", "ωB97M-V single point in our DFT code, with a search for lower electronic states, 2 runs (112 to 118 atoms): 26 to 29 s each on one H200.", "rev-vdW-DF2 single point of a molecule in our DFT code, with a search for lower electronic states, 2 runs (3 to 9 atoms): 19 s each on 8 vCPUs (AMD EPYC).", "RPBE single point of a molecule in our DFT code, with a search for lower electronic states, 2 runs (3 to 9 atoms): 11 to 13 s each on 8 vCPUs (AMD EPYC, Intel Xeon).", "HSE06-D3(BJ) single point of a molecule in our DFT code, with a search for lower electronic states, 2 runs (3 to 9 atoms): 16 to 27 s each on 8 vCPUs (AMD EPYC, Intel Xeon).", "ωB97M-V single point of a molecule in our DFT code, with a search for lower electronic states, 2 runs (3 to 9 atoms): 55 to 75 s each on 8 vCPUs (AMD EPYC).", "rev-vdW-DF2 single points on 5 structures in our DFT code, with a search for lower electronic states (121 atoms): 314 s on 16 vCPUs (AMD EPYC).", "RPBE single points on 5 structures in our DFT code, with a search for lower electronic states (121 atoms): 197 s on 16 vCPUs (AMD EPYC).", "HSE06-D3(BJ) single points on 5 structures in our DFT code, with a search for lower electronic states (121 atoms): 61 s on one H200.", "ωB97M-V single points on 5 structures in our DFT code, with a search for lower electronic states (121 atoms): 115 s on one H200.", "r²SCAN+rVV10 force constants by finite differences in our DFT code, 6 runs (112 to 121 atoms): 441 to 1,823 s each on 16 vCPUs (AMD EPYC, Intel Xeon).", "r²SCAN+rVV10 force constants by finite differences in our DFT code, 2 runs (3 to 9 atoms): 57 to 168 s each on 8 vCPUs (AMD EPYC).", "single points of a molecule or a capped cluster in HSE06-D3(BJ), ωB97M-V, r²SCAN+rVV10, in a triple-zeta basis, in our DFT code, 8 runs (3 to 18 atoms): 5 to 15 s each on 8 vCPUs (AMD EPYC).", "CCSD(T) of a molecule or a capped cluster in a triple-zeta basis, with MP2 in a quadruple-zeta one, in our DFT code, 3 runs (3 to 9 atoms): 6 to 39 s each on 8 vCPUs (AMD EPYC).", "CCSD(T) of a molecule or a capped cluster in a triple-zeta basis, with MP2 in a quadruple-zeta one, in our DFT code, 5 runs (15 to 18 atoms): 31 to 79 s each on 16 vCPUs (AMD EPYC)."]}